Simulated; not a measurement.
{"formula": "Rh5PdSn3", "space_group": "P6_3/mcm", "property": "plasma frequency and Fermi velocity", "method": {"name": "r²SCAN", "program": "The DFT code and BoltzTraP2 26.3.1", "known_error": "In our tests on 28 metals, its plasma frequencies missed the measured ones by 13% in the median and were mostly too high, most of all in the magnets Fe and FeSn, at 1.7 and 2.6 times the measured."}, "notes": ["BoltzTraP2 interpolated the bands from 1037 irreducible k-points. The sums over the Fermi surface are at 300 K, without spin–orbit coupling. The plasma frequency is Drude's, unscreened. All electrons are taken to have one mean free path λ, which isn't calculated. Correlations that make electrons heavier are left out."], "values": {"plasma_frequency_eV": 2.91, "rms_fermi_velocity_1e5_m_per_s": 2.4, "resistivity_times_mean_free_path_1e-16_ohm_m2": 16.2, "lowest_plasma_frequency_eV": 2.25, "highest_plasma_frequency_eV": 3.18, "resistivity_times_mean_free_path_along_best_axis_1e-16_ohm_m2": 14.6, "resistivity_times_mean_free_path_along_worst_axis_1e-16_ohm_m2": 20.6}, "structure": {"cell": {"a": 7.743, "c": 5.533}, "sites": [["Rh", "4d", "1/3", "2/3", 0], ["Rh", "6g", 0.3226, 0, 0.25], ["Pd", "2b", 0, 0, 0], ["Sn", "6g", 0.6539, 0, 0.25]], "relaxed_in": "r²SCAN", "starting_structure": "a calculated one from the Alexandria database"}, "ground_state": {"method": "r²SCAN", "program": "dft", "energy_above_hull_meV_per_atom": 37, "magnetic_order": "none", "kind_of_order_is_decided_in_this_method": false}, "notes_on_the_results": {"notes": ["The plasma frequency is 3.18 eV in the ab plane and 2.25 along c, with a root mean square of 2.91. On their own k-mesh, these sums have 0.89 states per eV and atom at the Fermi level.", "The resistivity times λ is 14.6 × 10⁻¹⁶ Ω m² in the ab plane and 20.6 along c, with a harmonic mean of 16.2."]}, "run_times": {"this_property": ["r²SCAN single point with band energies, 10 runs (18 atoms, 175 k-points): from 21 s (bands at 519 k-points) to 73 s (bands at 320 k-points) on 16 vCPUs, summing to 8.1 min.", "BoltzTraP2, band interpolation and Boltzmann transport, 5 runs (18 atoms, 14 bands): from 3 s (84 irreducible k-points) to 20 s (1,037 irreducible k-points) on 4 vCPUs (AMD EPYC), summing to 42 s.", "Together these used 2.2 vCPU-hours."]}}